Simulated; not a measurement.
{"formula": "BiOF", "space_group": "R-3m", "property": "spin–orbit splittings at the band edges", "method": {"name": "r²SCAN with spin–orbit coupling", "program": "dft", "known_error": "In our tests on 11 semiconductors with no atom heavier than tellurium, r²SCAN's split-off energies were typically 5% under the measured ones (in Carrier and Wei, arXiv:cond-mat/0403409), while its gaps are usually too narrow, and its spin splittings have had only one test against measurement (Sakano et al., arXiv:1205.3005)."}, "notes": ["The bands, and so the gap, were made self-consistent with spin–orbit coupling, with no atom moved.", "The crystal has an inversion, which with time reversal keeps every level twofold, so no band's spins are split.", "Coordinates of k are in the reciprocal axes of the conventional cell.", "The remaining notes are on the crystal's structure and ground state.", "With spin–orbit coupling a gap in r²SCAN is usually too narrow, so it needn't be nearer the real one than the gap without."], "caution": "The crystal's structure or ground state is in some doubt; see the notes after the results.", "values": {"r²SCAN_gap_without_the_coupling_eV": 3.53, "r²SCAN_gap_with_the_coupling_eV": 3.17, "valence_top_at": "zone-boundary point k = (0, 0.5, 1)", "conduction_bottom_at": "near k = (0.31, 0, 1.32)", "valence_spin_splitting_meV": 0, "valence_spin_splitting_coefficient_α_eV_Å": 0, "conduction_spin_splitting_meV": 0, "conduction_spin_splitting_coefficient_α_eV_Å": 0}, "measured": ["Measured on BiOF (P4/nmm): band gap 3.4 eV.", "Measured on BiOF (P4/nmm): band gap 3.93 eV (powder, diffuse reflectance)."], "structure": {"cell": {"a": 3.985, "c": 20.259}, "sites": [["Bi", "6c", 0, 0, 0.2386], ["O", "6c", 0, 0, 0.1287], ["F", "6c", 0, 0, 0.3798]], "relaxed_in": "r²SCAN", "starting_structure": "a calculated one from the Open Quantum Materials Database"}, "ground_state": {"method": "r²SCAN", "program": "dft", "energy_above_hull_meV_per_atom": 32, "magnetic_order": "none"}, "notes_on_the_results": {"notes": ["Without the coupling, neither edge is a threefold level that lies clear of the other bands, so no split-off energy is given.", "The remaining notes are on the crystal's structure and ground state.", "The crystal lies 32 meV per atom above another structure of this formula, one built by analogy with a form of ScOF, in space group Pbcm.", "Another structure of this formula, a measured one (COD 1008842) in space group P4/nmm, lies 30 meV per atom below the crystal.", "Without spin–orbit coupling, a wide gap in r²SCAN of an oxide of Bi is typically within about 10% of the measured edge of absorption."]}, "run_times": {"this_property": ["r²SCAN+SOC single point with band energies (6 atoms, 108 k-points, with a search for the band edges over many further k-points): 21 s on 16 vCPUs (Intel Xeon)."]}}